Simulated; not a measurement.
{"series": "Competing phases: rutile TiO₂ with n times 1 Ga for Ti and 1 interstitial H, in the lowest arrangement found, stress-free", "what_changes": "the share", "about": "These values are gathered from the members' own records, and the series may have further members that aren't given here. A pair of members is compared in the methods that have both. The methods disagree on it if two put it in opposite orders, each by more than any stated margin, and it's otherwise too close to tell if one is within that margin. Signs are counted likewise. A percentage is null where the mean size is within the margin. Agreement between methods doesn't show that they're right.", "quantities": [{"quantity": "the anatase phase's energy over the rutile one's, in meV per formula unit", "methods_and_checks": [{"for": ["n = 0"], "about": "DFT in VASP at 0 K, in small ordered cells, from structures that the learned potential PET-MAD proposed. Each functional has its own relaxations, but for HSE06, which is on the r²SCAN+rVV10 structures. Of the checks against measurements that bear on such cells, r²SCAN+rVV10 passed none and missed 1, as the members' records say. Every method here puts undoped anatase, brookite and α-PbO₂-type TiO₂ below rutile, though all three are measured to lie above it."}, {"for": ["n = 1 in 16 formula units, Ti₁₅GaHO₃₂", "n = 1 in 8 formula units, Ti₇GaHO₁₆", "n = 2 in 8 formula units, Ti₆Ga₂H₂O₁₆"], "about": "DFT in VASP at 0 K, in small ordered cells, from structures that the learned potential PET-MAD proposed. Each functional has its own relaxations, but for HSE06, which is on the r²SCAN+rVV10 structures. Of the checks against measurements that bear on such cells, r²SCAN+rVV10 passed none and missed 1, as the members' records say. A doped cell is one arrangement in one shape of cell, either of which can decide the sign of a change. Every method here puts undoped anatase, brookite and α-PbO₂-type TiO₂ below rutile, though all three are measured to lie above it."}], "members": [{"member": "n = 0", "r²SCAN+rVV10": -4.3, "PBEsol": -62.8, "LDA": -34.6, "HSE06": -91.3}, {"member": "n = 1 in 16 formula units, Ti₁₅GaHO₃₂", "r²SCAN+rVV10": 18.0, "PBEsol": -39.0, "LDA": -11.2, "HSE06": -67.7}, {"member": "n = 1 in 8 formula units, Ti₇GaHO₁₆", "r²SCAN+rVV10": 36.1, "PBEsol": -18.8, "LDA": 8.4, "HSE06": -42.9}, {"member": "n = 2 in 8 formula units, Ti₆Ga₂H₂O₁₆", "r²SCAN+rVV10": 61.8, "PBEsol": 2.4, "LDA": 24.3, "HSE06": -11.1}], "agreement": {"margin": 1.5, "all methods": {"on_each_member's_sign": {"agree": 1, "disagree": 3}, "on_each_pair's_order": {"agree": 6, "disagree": 0}}, "PBEsol against r²SCAN+rVV10": {"on_each_member's_sign": {"agree": 2, "disagree": 2}, "on_each_pair's_order": {"agree": 6, "disagree": 0}, "mean_difference": -57.5, "mean_absolute_difference_as_percent_of_the_mean_size": 191.2, "mean_absolute_difference_in_changes_between_members_as_percent_of_their_mean_size": 6.9}, "LDA against r²SCAN+rVV10": {"on_each_member's_sign": {"agree": 3, "disagree": 1}, "on_each_pair's_order": {"agree": 6, "disagree": 0}, "mean_difference": -31.2, "mean_absolute_difference_as_percent_of_the_mean_size": 103.7, "mean_absolute_difference_in_changes_between_members_as_percent_of_their_mean_size": 14.1}, "HSE06 against r²SCAN+rVV10": {"on_each_member's_sign": {"agree": 1, "disagree": 3}, "on_each_pair's_order": {"agree": 6, "disagree": 0}, "mean_difference": -81.2, "mean_absolute_difference_as_percent_of_the_mean_size": 270.0, "mean_absolute_difference_in_changes_between_members_as_percent_of_their_mean_size": 22.6}}}]}